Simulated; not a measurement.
{"formula": "CsK4GaO4", "space_group": "Pbca", "property": "orbital make-up of the electronic states", "method": {"name": "r²SCAN, with Löwdin's projections of the states", "program": "our DFT code", "known_error": "In our tests on 61 crystals, our DFT code and VASP agreed within 0.05 eV on a centre and 1 point on a share nine times in ten, but another choice of orbitals often changes a share by 10 to 60% of itself, and typically moves a centre by 0.1 eV, or by 0.3 for an early metal's d and 0.7 for a metal's p."}, "notes": ["Our DFT code projects the states on free atoms' orbitals, made orthogonal by Löwdin's method, and our own script averages over energy, so counts and shares are approximate.", "A shell's centre is the mean energy of the middle 80% of its filled states, over all its element's atoms, and its marks are the means around their 10% and 90% points. Its count includes its share of the bonds, so a formally empty shell has one too.", "What a shell has below the lowest energy that is counted, as in the 2s bands of N, O and F, is left out, so its count can be short.", "Energies are from the valence-band top, and states are counted down to −12 eV, or −17 for Cs 5p, K 3p and Ga 4s. A shell may have gaps between its marks, so its centre is a mean and needn't be a level. Weight in a distant band can pull a mark far out, and the centre too.", "The shares of the highest filled and the lowest empty state are means over any states that are degenerate with them. Those within 0.3 eV can differ, since a flatter band nearby can outweigh that state.", "The empty d shell of Cs isn't projected on, so the other atoms' shares take in part of that weight.", "These states are calculated without spin–orbit coupling, which would split Cs 5p.", "The remaining notes are on the crystal's structure and ground state.", "The gap in r²SCAN is typically 20 to 30% too narrow, by our tests."], "caution": "Some of these results are doubtful; see the notes after them.", "values": {"filled_shells": {"Cs 5p": {"electrons_per_atom": 5.9, "centre_eV": -7.99, "lower_mark_eV": -8.5, "upper_mark_eV": -7.5}, "K 3p": {"electrons_per_atom": 6.0, "centre_eV": -12.8, "lower_mark_eV": -13.2, "upper_mark_eV": -12.4}, "Ga 4s": {"electrons_per_atom": 0.8, "centre_eV": -7.13, "lower_mark_eV": -16.9, "upper_mark_eV": -4.0}, "Ga 4p": {"electrons_per_atom": 0.8, "centre_eV": -1.79, "lower_mark_eV": -4.7, "upper_mark_eV": -1.6}, "O 2p": {"electrons_per_atom": 5.2, "centre_eV": -0.71, "lower_mark_eV": -2.5, "upper_mark_eV": -0.1}}, "shares_within_0.3_eV_of_the_valence_band_top_percent": {"O 2p": 94, "the rest": 6}, "shares_within_0.3_eV_of_the_conduction_band_bottom_percent": {"O 2p": 4, "Ga 4s": 1, "the rest": 95}, "shares_of_the_highest_filled_state_percent": {"O 2p": 94, "the rest": 6}, "shares_of_the_lowest_empty_state_percent": {"O 2p": 1, "the rest": 98}}, "structure": {"cell": {"a": 6.643, "b": 20.917, "c": 11.476}, "sites": [["Cs", "8c", 0.0805, 0.0032, 0.1552], ["K", "8c", 0.0922, 0.7467, 0.5823], ["K", "8c", 0.0913, 0.6784, 0.3277], ["K", "8c", 0.0941, 0.1376, 0.7034], ["K", "8c", 0.0963, 0.0671, 0.4402], ["Ga", "8c", 0.1987, 0.1286, 0.9663], ["O", "8c", 0.084, 0.6212, 0.5397], ["O", "8c", 0.1826, 0.5564, 0.8958], ["O", "8c", 0.2202, 0.6357, 0.1236], ["O", "8c", 0.2201, 0.7029, 0.8831]], "relaxed_in": "r²SCAN", "starting_structure": "a calculated one from the Materials Project"}, "ground_state": {"method": "r²SCAN", "program": "our DFT code", "energy_above_hull_meV_per_atom": 0, "magnetic_order": "none"}, "notes_on_the_results": {"notes": ["The highest energy at which Cs 5p holds most of the states is −7.49 eV, and the next band begins 3.40 eV above that. The highest energy at which K 3p holds most of the states is −12.34 eV, and the next band begins 0.10 eV above that.", "The rest of the states lies in shells that aren't named, such as most elements' outer s, or in no orbital, as between the atoms. At the conduction-band bottom it is so large that the named shells are a poor description. Most metals' empty p shells aren't projected on, so their neighbours' counts and shares take in part of that weight."]}, "run_times": {"this_property": ["Our DFT code, r²SCAN single point with density of states (80 atoms, 36 k-points, 135-point k-mesh for the density of states): 13 min on 16 vCPUs (Intel Xeon)."]}}